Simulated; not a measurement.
{"formula": "Ti5Ta2Nb5", "space_group": "C2/m", "property": "orbital make-up of the electronic states", "method": {"name": "r²SCAN, with Löwdin's projections of the states", "program": "our DFT code", "known_error": "In our tests on 61 crystals, our DFT code and VASP agreed within 0.05 eV on a centre and 1 point on a share nine times in ten, but another choice of orbitals often changes a share by 10 to 60% of itself, and typically moves a centre by 0.1 eV, or by 0.3 for an early metal's d and 0.7 for a metal's p."}, "notes": ["Our DFT code projects the states on free atoms' orbitals, made orthogonal by Löwdin's method, and our own script averages over energy, so counts and shares are approximate.", "A shell's centre is the mean energy of the middle 80% of its filled states, over all its element's atoms, and its marks are the means around their 10% and 90% points. Its count includes its share of the bonds, so a formally empty shell has one too.", "Energies are from the Fermi level, and states are counted down to −17 eV. A shell may have gaps between its marks, so its centre is a mean and needn't be a level. Weight in a distant band can pull a mark far out, and the centre too.", "Densities of states are of both spins, and are converged to about 5%, except beside narrow peaks and in dips. Those at the Fermi level are averaged over about 0.1 eV, so beside a steep edge they take in its tail.", "The rest of the states lies in shells that aren't named, such as most elements' outer s, or in no orbital, as between the atoms. Most metals' empty p shells aren't projected on, so their neighbours' counts and shares take in part of that weight.", "These states are calculated without spin–orbit coupling, which would split Ta 5d.", "The remaining notes are on the crystal's structure and ground state.", "r²SCAN can give a metal moments that are too large, or that the real one lacks, and can choose the wrong order."], "caution": "The crystal's structure or ground state is in some doubt; see the notes after the results.", "values": {"filled_shells": {"Ti 3d": {"electrons_per_atom": 2.8, "centre_eV": -1.25, "lower_mark_eV": -2.8, "upper_mark_eV": -0.2}, "Ta 5d": {"electrons_per_atom": 4.1, "centre_eV": -1.65, "lower_mark_eV": -3.2, "upper_mark_eV": -0.3}, "Nb 4d": {"electrons_per_atom": 4.4, "centre_eV": -1.55, "lower_mark_eV": -3.1, "upper_mark_eV": -0.3}}, "states_at_the_fermi_level_per_eV_per_atom": 1.35, "mean_states_per_eV_per_atom_in_ranges_from_the_fermi_level": {"−1.5 to 0 eV": 1.53, "−0.3 to 0 eV": 1.51, "0 to 0.3 eV": 1.33, "0 to 1.5 eV": 0.89}, "shares_at_the_fermi_level_percent": {"Ti 3d": 40, "Nb 4d": 32, "Ta 5d": 12, "the rest": 16}, "states_at_the_fermi_level_per_eV_per_atom_of_its_element": {"Ti 3d": 1.29, "Ta 5d": 0.97, "Nb 4d": 1.03}}, "structure": {"cell": {"a": 9.864, "b": 4.61, "c": 9.977, "beta": 110.65}, "sites": [["Ti", "2a", 0, 0, 0], ["Ti", "4i", 0.0841, 0, 0.7561], ["Ti", "4i", 0.1637, 0, 0.5046], ["Ta", "4i", 0.3344, 0, 0.0089], ["Nb", "2d", 0, 0.5, 0.5], ["Nb", "4i", 0.2497, 0, 0.2556], ["Nb", "4i", 0.411, 0, 0.7528]], "relaxed_in": "r²SCAN", "starting_structure": "a calculated one from the Alexandria database"}, "ground_state": {"method": "r²SCAN", "program": "our DFT code", "energy_above_hull_meV_per_atom": 44, "magnetic_order": "antiferromagnetic", "kind_of_order_is_decided_in_this_method": false}, "notes_on_the_results": {"notes": ["Within 1.5 eV of the Fermi level the density of states, per eV and atom and averaged over about 0.1 eV, is highest (2.05) at −1.15 eV. It stays above half of that from −1.38 to +0.72 eV. Within 1.5 eV of the Fermi level it is lowest (0.39) at +1.30 eV.", "The remaining notes are on the crystal's structure and ground state.", "The magnetic order is undecided, since the lowest states are too close to rank with confidence."]}, "run_times": {"this_property": ["Our DFT code, r²SCAN single point with density of states (24 atoms, 256 k-points, 1,575-point k-mesh for the density of states, spin-polarised): 6.1 min on 16 vCPUs (AMD EPYC)."]}}